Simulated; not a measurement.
{"material": "amorphous SiO₂/largely crystalline HfO₂ with an oxide layer of 75% Sn and 25% W", "family": "dipole layers between amorphous silica and largely crystalline hafnia", "design": {"dopant": "Sn", "codopant": "W", "share": 25}, "added_cations_1e14_per_cm2": {"Sn": 5.44, "W": 1.81}, "method": "Learned potentials made this structure. NEP89 quenched the two films, and PET-MAD relaxed them, and then, with every mass set to 25 u, melted the middle of the stack at 5000 K, held it at 3200 K for 4.5 ps, cooled it to 1400 K in 9 ps and then to 100 K, and relaxed it. r²SCAN at 500 eV (PAW, Γ point, dipole correction) then relaxed it for up to 12 steps, towards 0.12 eV/Å. Atoms tagged 0 stayed where the potentials put them, and those tagged 2 moved as one body. The undoped stacks' and crystalline oxides' values were calculated beforehand in the DFT code, with the same PAW files. A threshold shift is the vacuum step of a blank, which is the same stack with a layer of HfO₂, less this stack's.", "check_against_measurements": "This method missed its check: for six elements, differences between mean shifts were 0.32 V off, where 0.25 was allowed and predicting no change gives 0.44. That supports a large change's direction, and not its size. The other quantities are unchecked. No measured shift was compared for Sn. No measured shift was compared for W.", "limits": "There is no silicon channel, gate metal or fixed charge, and the layer was put at the interface by hand. The potentials have no explicit long-range electrostatics. PET-MAD's energies favour large dipoles more than r²SCAN's do, so it probably exaggerates differences between layers. The slab's free faces can set its gap. The melt's height is fixed by an assumed volume for each oxide, which the added thickness mostly repeats.", "note": "This is one small glass. Its step scatters from glass to glass by 0.6 to 1.2 V, depending on the layer, so only the mean of many is a prediction. A state's shares are as the DFT code divides it among the atoms, and another division would give other shares.", "zero_of_the_shifts": "The blank only adds HfO₂ to HfO₂, which should shift nothing, yet its vacuum step lies 0.26 ± 0.05 V from that of the stack with no layer, for an unknown cause. So the zero of these shifts is unsure by about that much, and those from the blank were mostly more negative than the measured ones. This layer's mean shift is negative from the blank and positive from the stack with no layer, so the calculation doesn't show which way it moves a threshold.", "threshold_shift_of_all_cells_V": {"mean": -0.111, "standard_error": 0.076, "cells": 116, "mean_from_the_stack_with_no_layer": 0.153}, "r2SCAN": {"vacuum_step_hafnia_less_silica_eV": -0.903, "slab_gap_eV": 2.057, "highest_filled_state_shares": {"O": 0.93, "Si": 0.0, "Hf": 0.06, "W": 0.0, "Sn": 0.01}, "lowest_empty_state_shares": {"O": 0.57, "Si": 0.01, "Hf": 0.03, "W": 0.04, "Sn": 0.34}, "threshold_shift_V": -0.622, "largest_force_left_eV_per_angstrom": 0.108, "dopants": {"Sn": {"effective_coordination_number": 4.72, "oxygen_bond_angstrom": 2.014, "share_of_its_oxygens_on_Si": 0.21, "share_of_its_oxygens_on_Hf": 0.58}, "W": {"effective_coordination_number": 5.04, "oxygen_bond_angstrom": 1.87, "share_of_its_oxygens_on_Si": 0.0, "share_of_its_oxygens_on_Hf": 0.55}}, "Si_O_Si_bridges": 43, "oxygens_on_one_Si": 10, "O_O_bonds": 0}, "structure_from_the_learned_potentials": {"cell_angstrom": [10.5, 10.5, 30.0], "elements": "O Si Si O O O Si O O O O Si O Si Si O Si Si O O O Si Si O O O O O O O O O Si O O O Si Si O O O Si O O O O Si O Si O Si O O O O Si O O Si Si O O Si Si O O Si O Si O O O Hf O O Hf O O Hf O O O Hf Hf Hf O O Hf O O Hf O O Hf O O O Hf O O O O O O Hf Hf O O O O O O O O O O O Hf Hf O O O O O O Hf Hf O O Hf O O Hf Hf Hf O O O O Hf O Hf Hf Hf W O O O O O O O W O O Sn O O Sn Sn Sn O Sn O Sn O O O O O", "tags": "11011110011110101111101110110111100101000000001100000110011111001001000012212211222112212211122211111112211121121222122111212212221122222111122111111111111111111111111111", "positions_angstrom": [[1.615, 2.818, 9.955], [1.739, 8.043, 9.607], [0.545, 3.571, 9.023], [0.507, 2.67, 12.276], [10.354, 4.66, 10.032], [8.372, 3.078, 12.111], [4.422, 1.687, 11.719], [4.433, 6.752, 5.436], [5.133, 9.379, 5.932], [9.263, 9.503, 10.93], [4.858, 5.513, 9.657], [10.02, 6.126, 10.647], [8.341, 8.79, 13.344], [8.955, 9.348, 7.073], [7.75, 7.959, 14.627], [5.259, 4.156, 5.492], [1.155, 9.046, 14.431], [9.431, 9.669, 12.545], [7.428, 0.944, 16.688], [3.211, 2.693, 12.004], [1.221, 2.178, 16.129], [8.358, 6.497, 8.326], [3.88, 9.284, 11.543], [6.612, 4.692, 12.998], [1.944, 4.914, 11.764], [4.256, 7.725, 7.873], [8.656, 6.553, 9.902], [9.834, 6.012, 12.263], [6.817, 6.023, 8.25], [5.792, 2.376, 12.277], [0.462, 9.298, 12.982], [8.624, 6.564, 14.758], [5.686, 0.161, 9.662], [9.848, 2.943, 8.049], [9.446, 10.3, 8.287], [2.632, 9.538, 14.917], [4.066, 5.213, 5.87], [1.809, 3.31, 11.521], [5.896, 3.523, 7.902], [5.955, 1.586, 5.977], [10.474, 4.151, 5.759], [6.244, 3.152, 6.356], [1.408, 8.662, 8.11], [2.59, 8.597, 5.869], [10.284, 9.016, 6.147], [8.441, 7.936, 7.646], [6.845, 3.541, 11.84], [9.584, 1.498, 10.374], [6.064, 0.06, 6.59], [7.864, 3.404, 6.17], [1.165, 8.214, 6.576], [2.559, 4.74, 5.422], [1.379, 4.453, 7.926], [7.288, 0.32, 9.854], [3.948, 0.246, 12.297], [1.242, 4.994, 6.374], [0.971, 6.608, 6.405], [2.556, 6.659, 9.464], [9.573, 2.016, 11.929], [8.898, 0.131, 9.802], [5.149, 9.348, 10.481], [6.8, 4.046, 10.3], [9.262, 3.897, 6.834], [3.867, 6.323, 8.663], [2.553, 9.071, 10.574], [5.434, 0.229, 8.09], [4.122, 8.143, 6.275], [0.467, 7.42, 10.384], [6.134, 4.733, 8.964], [9.126, 5.378, 7.476], [7.634, 10.082, 6.433], [3.843, 5.244, 7.469], [0.198, 2.233, 19.293], [5.574, 7.657, 22.761], [5.573, 10.38, 22.567], [9.246, 9.891, 17.026], [9.074, 7.656, 22.759], [7.326, 5.17, 24.522], [2.143, 9.724, 17.206], [0.451, 6.284, 20.917], [9.076, 10.38, 22.568], [0.323, 2.73, 24.572], [9.074, 3.877, 24.149], [7.458, 7.436, 19.33], [9.237, 4.954, 20.494], [3.823, 5.171, 24.522], [9.072, 2.406, 22.759], [5.513, 10.071, 20.483], [3.823, 7.979, 24.574], [7.324, 2.729, 24.578], [4.263, 8.065, 14.747], [3.887, 9.138, 20.913], [0.407, 3.813, 20.697], [9.075, 9.126, 24.151], [0.324, 7.979, 24.574], [0.325, 10.421, 24.525], [1.427, 7.375, 14.392], [2.212, 4.821, 20.45], [3.237, 7.788, 16.594], [7.208, 8.847, 20.72], [8.782, 3.15, 19.7], [2.373, 8.718, 18.917], [8.022, 8.786, 15.976], [0.323, 5.171, 24.522], [2.075, 3.876, 24.149], [7.606, 3.035, 18.046], [0.213, 9.054, 20.497], [0.267, 9.861, 15.555], [7.324, 10.419, 24.524], [5.191, 9.708, 15.679], [7.268, 0.909, 20.893], [9.076, 5.13, 22.565], [9.274, 0.853, 18.595], [2.075, 10.379, 22.567], [5.575, 5.131, 22.566], [5.575, 2.406, 22.762], [7.408, 6.115, 20.948], [5.575, 3.877, 24.149], [7.324, 6.542, 23.049], [3.819, 1.079, 20.431], [1.992, 6.077, 18.848], [1.972, 3.188, 18.987], [2.075, 2.405, 22.76], [0.99, 5.136, 16.73], [3.824, 2.73, 24.575], [3.824, 1.29, 23.05], [5.456, 5.367, 20.343], [7.325, 7.978, 24.576], [2.073, 5.13, 22.566], [2.074, 9.126, 24.15], [9.574, 3.349, 17.286], [5.766, 10.092, 18.393], [0.323, 6.541, 23.048], [5.575, 9.127, 24.151], [0.323, 1.291, 23.049], [2.074, 7.657, 22.758], [3.824, 10.42, 24.526], [4.106, 3.866, 20.154], [3.84, 4.14, 17.405], [2.14, 10.066, 20.413], [9.255, 6.387, 19.021], [7.323, 1.291, 23.051], [3.824, 6.542, 23.048], [8.893, 10.253, 20.38], [5.623, 0.546, 16.806], [0.311, 8.584, 17.533], [3.935, 8.213, 12.752], [1.368, 4.293, 14.411], [5.096, 1.975, 15.509], [6.914, 4.169, 16.086], [3.678, 0.758, 17.41], [0.228, 1.06, 20.918], [0.337, 3.636, 15.888], [9.4, 3.577, 14.653], [4.809, 1.432, 10.167], [7.905, 4.803, 14.454], [5.706, 2.208, 18.118], [3.725, 6.199, 21.0], [0.552, 7.524, 19.233], [2.826, 5.893, 17.011], [1.029, 5.816, 13.26], [1.476, 0.575, 18.651], [3.775, 2.359, 18.796], [6.19, 7.573, 14.487], [4.945, 3.9, 15.788], [4.072, 5.668, 15.278], [5.618, 6.912, 19.056], [6.788, 4.534, 18.944], [8.531, 9.009, 18.67], [9.236, 0.751, 12.883]]}, "structure_after_r2SCAN": {"cell_angstrom": [10.5, 10.5, 30.0], "elements": "O Si Si O O O Si O O O O Si O Si Si O Si Si O O O Si Si O O O O O O O O O Si O O O Si Si O O O Si O O O O Si O Si O Si O O O O Si O O Si Si O O Si Si O O Si O Si O O O Hf O O Hf O O Hf O O O Hf Hf Hf O O Hf O O Hf O O Hf O O O Hf O O O O O O Hf Hf O O O O O O O O O O O Hf Hf O O O O O O Hf Hf O O Hf O O Hf Hf Hf O O O O Hf O Hf Hf Hf W O O O O O O O W O O Sn O O Sn Sn Sn O Sn O Sn O O O O O", "tags": "11011110011110101111101110110111100101000000001100000110011111001001000012212211222112212211122211111112211121121222122111212212221122222111122111111111111111111111111111", "positions_angstrom": [[1.629, 2.805, 9.924], [1.746, 8.039, 9.601], [0.545, 3.571, 9.023], [0.54, 2.698, 12.238], [10.334, 4.651, 10.019], [8.394, 3.106, 12.123], [4.448, 1.689, 11.707], [4.433, 6.752, 5.436], [5.133, 9.379, 5.932], [9.355, 9.549, 10.845], [4.86, 5.516, 9.655], [10.025, 6.114, 10.645], [8.569, 8.726, 13.219], [8.955, 9.348, 7.073], [7.934, 7.981, 14.524], [5.259, 4.156, 5.492], [1.312, 9.118, 14.25], [9.573, 9.706, 12.446], [7.601, 1.041, 16.453], [3.235, 2.69, 11.982], [1.505, 2.243, 15.921], [8.358, 6.497, 8.326], [3.928, 9.282, 11.472], [6.653, 4.679, 13.046], [1.986, 4.93, 11.625], [4.256, 7.725, 7.873], [8.67, 6.569, 9.902], [9.868, 5.946, 12.264], [6.817, 6.023, 8.25], [5.809, 2.388, 12.276], [0.637, 9.421, 12.804], [8.787, 6.597, 14.774], [5.72, 0.191, 9.65], [9.848, 2.943, 8.049], [9.446, 10.3, 8.287], [2.799, 9.552, 14.734], [4.066, 5.213, 5.87], [1.847, 3.314, 11.479], [5.896, 3.523, 7.902], [5.955, 1.586, 5.977], [10.474, 4.151, 5.759], [6.244, 3.152, 6.356], [1.408, 8.662, 8.11], [2.59, 8.597, 5.869], [10.284, 9.016, 6.147], [8.441, 7.936, 7.646], [6.858, 3.553, 11.848], [9.585, 1.566, 10.344], [6.064, 0.06, 6.59], [7.864, 3.404, 6.17], [1.165, 8.214, 6.576], [2.559, 4.74, 5.422], [1.379, 4.453, 7.926], [7.314, 0.363, 9.848], [3.988, 0.231, 12.248], [1.242, 4.994, 6.374], [0.971, 6.608, 6.405], [2.543, 6.648, 9.439], [9.602, 2.054, 11.909], [8.92, 0.189, 9.775], [5.2, 9.358, 10.43], [6.808, 4.062, 10.309], [9.262, 3.897, 6.834], [3.867, 6.323, 8.663], [2.59, 9.073, 10.526], [5.434, 0.229, 8.09], [4.122, 8.143, 6.275], [0.497, 7.404, 10.426], [6.134, 4.733, 8.964], [9.126, 5.378, 7.476], [7.634, 10.082, 6.433], [3.843, 5.244, 7.469], [0.398, 2.336, 19.058], [5.758, 7.75, 22.497], [5.757, 10.473, 22.303], [9.426, 10.011, 16.82], [9.258, 7.749, 22.495], [7.51, 5.263, 24.258], [2.312, 9.795, 16.972], [0.609, 6.38, 20.654], [9.26, 10.473, 22.304], [0.507, 2.822, 24.308], [9.258, 3.97, 23.885], [7.631, 7.539, 19.049], [9.424, 5.051, 20.243], [4.007, 5.264, 24.258], [9.256, 2.499, 22.495], [5.683, 10.173, 20.226], [4.007, 8.072, 24.31], [7.507, 2.822, 24.314], [4.464, 8.073, 14.595], [4.074, 9.219, 20.635], [0.614, 3.914, 20.444], [9.259, 9.219, 23.887], [0.508, 8.072, 24.31], [0.509, 10.514, 24.261], [1.471, 7.446, 14.229], [2.42, 4.904, 20.212], [3.42, 7.836, 16.4], [7.357, 8.942, 20.447], [9.024, 3.241, 19.475], [2.536, 8.788, 18.678], [8.176, 8.902, 15.811], [0.507, 5.264, 24.258], [2.258, 3.969, 23.885], [7.815, 2.965, 17.865], [0.387, 9.139, 20.247], [0.455, 9.988, 15.36], [7.508, 10.512, 24.261], [5.368, 9.766, 15.438], [7.456, 1.018, 20.623], [9.26, 5.223, 22.301], [9.388, 1.0, 18.359], [2.259, 10.472, 22.304], [5.758, 5.224, 22.302], [5.758, 2.499, 22.498], [7.594, 6.228, 20.663], [5.758, 3.97, 23.885], [7.507, 6.635, 22.785], [3.971, 1.166, 20.186], [2.175, 6.16, 18.624], [2.171, 3.278, 18.708], [2.258, 2.498, 22.496], [1.224, 5.222, 16.508], [4.008, 2.823, 24.311], [4.008, 1.383, 22.786], [5.662, 5.406, 20.082], [7.508, 8.071, 24.312], [2.257, 5.223, 22.302], [2.258, 9.219, 23.886], [9.803, 3.37, 17.067], [5.978, 10.073, 18.121], [0.507, 6.634, 22.784], [5.759, 9.22, 23.887], [0.506, 1.384, 22.785], [2.258, 7.75, 22.494], [4.008, 10.513, 24.262], [4.271, 3.921, 19.93], [4.106, 4.206, 17.165], [2.318, 10.145, 20.17], [9.417, 6.472, 18.743], [7.507, 1.384, 22.787], [4.007, 6.635, 22.784], [9.067, 10.35, 20.146], [5.796, 0.592, 16.582], [0.485, 8.645, 17.274], [4.027, 8.166, 12.625], [1.658, 4.318, 14.23], [5.271, 2.049, 15.304], [7.134, 4.195, 15.951], [3.87, 0.804, 17.19], [0.421, 1.144, 20.661], [0.595, 3.688, 15.726], [9.674, 3.686, 14.462], [4.844, 1.458, 10.156], [8.132, 4.844, 14.332], [5.89, 2.176, 17.945], [3.93, 6.275, 20.728], [0.717, 7.61, 18.979], [3.072, 5.944, 16.84], [1.147, 5.844, 13.154], [1.613, 0.642, 18.381], [3.968, 2.441, 18.551], [6.387, 7.59, 14.333], [5.176, 3.989, 15.506], [4.282, 5.772, 15.074], [5.85, 6.873, 18.695], [6.931, 4.41, 18.812], [8.768, 9.111, 18.458], [9.282, 0.763, 12.832]]}, "run_times": ["melt and quench of 2 cells with the learned potential PET-MAD, 64 runs (170 atoms): 2,104 to 5,144 s each on 4 vCPUs (AMD EPYC, Intel Xeon).", "r²SCAN relaxation, 128 runs (170 atoms): 124 to 938 s each on 16 vCPUs (AMD EPYC, Intel Xeon).", "HSE06 single point, 3 runs (170 atoms): 432 to 1,078 s each on 16 vCPUs (AMD EPYC, Intel Xeon)."]}